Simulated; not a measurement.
{"formula": "AgGaS2", "space_group": "I-42d", "property": "point defect", "of": {"defect": "Ag on Ga's site"}, "method": {"name": "HSE06 supercell at one k-point, with the atoms held where r²SCAN left them after a search in PBEsol, and corrected for its size", "program": "VASP 6.6.1, with our DFT code for the band gap and the permittivities, and pydefect 0.10.1 for the correction", "known_error": "This sort of defect wasn't checked systematically, but donors' levels deeper than 0.1 eV were 0.3 eV from measured ones on average, and anion vacancies' 0.5 eV."}, "notes": ["Charges from +4 to −4 were calculated, in a supercell of 48 atoms whose images lie 10.5 Å apart. There, at one mean-value k-point, away from Γ, VASP relaxed 26 defect structures with PBEsol, and then, with r²SCAN, the best at each charge that the defect held. A relaxation stops, often at its first step in the second functional, once it is predicted to gain under 4 meV more in the first or 8 meV in the second, and that gain is counted. One that runs out of steps may have up to 50 meV left. The size correction (after Kumagai and Oba) uses a static permittivity of 9.0 to 9.1 by axis.", "Where Ag has a partly filled d or f shell, its levels are less sure, since its structures and spins are r²SCAN's, and a hybrid too can misplace such a shell.", "Each charge's spin was chosen in PBEsol, at a k-point that splits degenerate levels, so a higher one may be the true one. Only the nearest neighbours are listed, so longer bonds may be left out.", "The remaining notes are on the crystal's structure and ground state.", "r²SCAN puts Cu's and Ag's filled d levels too high, so such a compound's gap is typically 0.6 to 1.1 eV too narrow, and can close."], "caution": "Some of these results are doubtful; see the notes after them.", "structure": {"cell": {"a": 5.756, "c": 10.391}, "sites": [["Ag", "4a", 0, 0, 0], ["Ga", "4b", 0, 0, 0.5], ["S", "8d", 0.2893, 0.25, 0.125]], "relaxed_in": "r²SCAN", "starting_structure": "a measured one from the Crystallography Open Database"}, "values": {"host_band_gap_eV": 2.25, "stable_charges": [0, -1, -2], "further_charges_may_be_stable": true, "transition_levels": [{"charges": "0/-1", "above_valence_band_eV": 0.64, "below_conduction_band_eV": 1.61}, {"charges": "-1/-2", "above_valence_band_eV": 1.2, "below_conduction_band_eV": 1.05}]}, "ground_state": {"method": "r²SCAN", "program": "our DFT code", "energy_above_hull_meV_per_atom": 0, "magnetic_order": "none"}, "notes_on_the_results": {"notes": ["VASP then ran HSE06 on five of the defect's structures and on the perfect cell, with the atoms held. Those are the states that were stable in r²SCAN or might become so, and the hybrid hasn't tested any other charge. The valence-band top is the perfect cell's highest level, moved by r²SCAN's step from its k-point to the true top, and the gap of 2.2 eV is HSE06's by our DFT code.", "A charge of +1 isn't counted, since its last carriers may belong to the host, and stay near the defect only in so small a cell. But it may be a real state of the defect.", "As the Fermi level rises through the gap, the defect's charge seems to go from +1 to 0, then −1, then −2. (+1/0) isn't settled, and came out 0.03 eV above the valence-band top and 2.22 eV below the conduction-band bottom. (0/−1) lies 0.64 eV above the valence-band top and 1.61 eV below the conduction-band bottom. (−1/−2) lies 1.20 eV above the valence-band top and 1.05 eV below the conduction-band bottom.", "Counting from the valence-band top, the study from r²SCAN's energies, in the same gap, has (0/−1) at 0.88 eV; (−1/−2) at 1.42 eV.", "At a charge of −2, it has 4 S at 2.49 Å, where Ga had 4 S at 2.29 Å. At a charge of −1, with one unpaired electron and 57% of the atoms' spin on three S and one Ag, it has 4 S at 2.44 to 2.48 Å, where Ga had 4 S at 2.29 Å. At a charge of 0, with two unpaired electrons and 56% of the atoms' spin on one Ag and four S, it has 4 S at 2.45 to 2.48 Å, where Ga had 4 S at 2.29 Å. At a charge of +1, with one unpaired electron and 39% of the atoms' spin on two S and one Ag, it has 4 S at 2.44 to 2.49 Å, where Ga had 4 S at 2.29 Å."]}, "run_times": {"this_property": ["Our DFT code, r²SCAN single point (8 atoms, 75 k-points): 6 s on 4 vCPUs (AMD EPYC).", "Our DFT code, HSE06 single point with band energies (8 atoms, 75 k-points, bands at 1 k-point): 32 s on 16 vCPUs (AMD EPYC).", "Our DFT code, r²SCAN single point with band energies (8 atoms, 5×5×5 k-mesh, bands at 4 k-points): 8 s on 4 vCPUs (AMD EPYC).", "Our DFT code, r²SCAN DFPT Γ-point phonons, permittivity and Born charges with their ground state (8 atoms, 5×5×5 k-mesh, further k-points of its own for the field's response): 34 s on 16 vCPUs (AMD EPYC).", "pydefect, finite-size charge corrections, 39 runs: 2 to 3 s each on 4 vCPUs, summing to 84 s.", "Its runs, timed or not, include those on the perfect crystal, and the semilocal search for the defect's structures."]}}